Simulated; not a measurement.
{"formula": "InGaCr2O6", "space_group": "R3", "property": "band gap", "method": {"name": "HSE06, without phonons or spin–orbit coupling", "program": "dft", "known_error": "In our tests on 44 magnetic insulators of 3d metals, HSE06 missed the measured gap, mostly an edge of absorption, by 0.7 eV on average, and was usually too wide."}, "notes": ["The least direct gap is taken within one spin.", "Excitations within a partly filled d shell can absorb light far below this gap.", "HSE06 with spin–orbit coupling isn't set up here for magnets.", "Spin–orbit coupling, which is left out, may change this gap.", "Coordinates of k are in the reciprocal axes of the conventional cell.", "The remaining notes are on the crystal's structure and ground state.", "r²SCAN+U can choose the wrong magnetic order, or give one to a crystal that really has none."], "values": {"band_gap_eV": 4.06, "gap_type": "indirect", "valence_top_at": "zone-boundary point k = (0, 0.5, 1)", "conduction_bottom_at": "Γ", "least_direct_gap_eV": 4.2, "least_direct_gap_at": "zone-boundary point k = (0, 0.5, 1)", "band_gap_with_spin_orbit_eV": null, "sizes_of_the_largest_moments_within_atomic_spheres_μB": {"Cr": 2.5}}, "structure": {"cell": {"a": 5.128, "c": 13.698}, "sites": [["In", "3a", 0, 0, 0], ["Ga", "3a", 0, 0, 0.4921], ["Cr", "3a", 0, 0, 0.2863], ["Cr", "3a", 0, 0, 0.7895], ["O", "9b", 0.0066, 0.3151, 0.8813], ["O", "9b", 0.0314, 0.7266, 0.3865]], "relaxed_in": "r²SCAN+U (U = 1 eV on Cr)", "starting_structure": "a calculated one from the Alexandria database"}, "ground_state": {"method": "r²SCAN+U", "program": "dft", "energy_above_hull_meV_per_atom": 45, "band_gap_eV": 2.73, "magnetic_order": "ferromagnetic"}, "notes_on_the_results": {"notes": ["Both edges belong to the majority spin."]}, "run_times": {"this_property": ["HSE06 single point with band energies (10 atoms, 4×4×4 k-mesh, bands at 1 k-point, spin-polarised): 35 s on 16 vCPUs (AMD EPYC)."]}}